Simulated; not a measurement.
{"formula": "Rb2KCl3", "space_group": "Immm", "property": "band gap", "method": {"name": "HSE06, without phonons or spin–orbit coupling, but for the values that name the coupling", "program": "dft"}, "values": {"band_gap_eV": 6.4, "gap_type": "direct", "valence_top_at": "Γ", "conduction_bottom_at": "Γ", "least_direct_gap_eV": 6.4, "band_gap_with_spin_orbit_eV": 6.36}, "structure": {"cell": {"a": 4.547, "b": 6.458, "c": 13.69}, "sites": [["Rb", "4i", 0, 0, 0.3318], ["K", "2a", 0, 0, 0], ["Cl", "2d", 0.5, 0, 0.5], ["Cl", "4j", 0.5, 0, 0.1585]], "relaxed_in": "r²SCAN+rVV10", "starting_structure": "a calculated one from the Alexandria database"}, "ground_state": {"method": "r²SCAN+rVV10", "program": "dft", "energy_above_hull_meV_per_atom": 8, "band_gap_eV": 5.59, "magnetic_order": "none"}, "notes_on_the_results": {"notes": ["The gap with spin–orbit coupling is HSE06's, less the 0.04 eV that the coupling takes from the gap in r²SCAN on this structure."], "on_the_method": {"known_error": "In our tests on 19 halides to which it gave over 6 eV, HSE06 was 2 eV narrower than the measured gap on average."}}, "run_times": {"this_property": ["HSE06 single point with band energies, 2 runs (6 atoms, 32 k-points): 7 s (bands at 1 k-point) and 9 s (bands at 3 k-points) on 16 vCPUs (Intel Xeon).", "r²SCAN single point, 2 runs (6 atoms): 7 s (48 k-points) and 10 s (192 k-points) on 4 vCPUs (Intel Xeon).", "r²SCAN single point with band energies, 2 runs (6 atoms, 48 k-points): 6 s (bands at 4 k-points) and 12 s (bands at 78 k-points) on 4 vCPUs (Intel Xeon).", "r²SCAN+SOC single point with band energies (6 atoms, 48 k-points, with a search for the band edges over many further k-points): 9 s on 16 vCPUs (Intel Xeon).", "Together these used 9.0 vCPU-minutes.", "Of these, the runs added for a study of the band edges with spin–orbit coupling (methods run: r²SCAN, r²SCAN+SOC) used 4.7 vCPU-minutes.", "A calculation may also rest on runs that weren't added for it."]}}